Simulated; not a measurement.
{"formula": "MgIrPdSn", "space_group": "F-43m", "property": "optical response and colour of a metal", "method": {"name": "r²SCAN", "program": "dft", "known_error": "In our tests on 21 metals, its reflectance near 633 nm missed the measured one by 4 percentage points in the median, but by 19 to 28 in copper, TiN and AuAl₂, and in an earlier test by 38 in VN."}, "notes": ["The spectrum is that of independent particles, without local fields or spin–orbit coupling. The free electrons' damping isn't calculated, but taken as 0.1 eV. The transitions between bands are smeared by 0.1 eV, and their lifetimes, which would smooth peaks and dips, are left out.", "A reflectance is a flat surface's at normal incidence, and the colour is that of its mirror reflection in daylight. They and ε are means over polarisations. The film is free-standing and has that mean ε, and the sunlight is AM1.5G. The sphere is far smaller than the wavelength, and a value for a range is a mean over photon energy. The dip is the lowest clear local minimum from 390 to 750 nm, and its place is only rough.", "The lowest plasmon is taken as the first energy at which ε₁ rises through zero with an ε₂ under 2, or under 5 if that zero is sharp. The strongest peak of energy loss can lie far higher. Over 8 eV ε₁ often grazes zero, so the plasmon can be many eV wide, and another zero could have counted. Its energy hasn't been tested against measurement."], "values": {"unscreened_plasma_energy_of_free_electrons_eV": 6.47, "lowest_plasmon_eV": 17.89, "interband_onset_eV": null, "reflectance_percent": {"450 nm": 32, "550 nm": 42, "633 nm": 49, "650 nm": 51}, "permittivity_at_633_nm": {"ε1": -3.2, "ε2": 8.9}, "dip_in_reflectance": {"wavelength_nm": 440, "reflectance_percent": 32}, "interband_ε2": {"0.5 eV": 46, "0.75 eV": 33, "1 eV": 12, "1.25 eV": 8.4, "1.5 eV": 7.6, "2 eV": 8.5, "3 eV": 9.1, "5 eV": 6.3}, "plasmonic_quality_−ε1/ε2_at_633_nm": 0.36, "colour_CIELAB": {"L*": 72, "a*": 2, "b*": 12, "C*": 12}, "sunlight_absorbed_by_an_opaque_piece_percent": 36, "daylight_through_a_10_nm_film_percent": 45, "absorption_of_a_small_sphere_in_water_um2_per_um3": {"400 to 700 nm": 25, "700 to 1350 nm": 6.7}, "mean_interband_ε2_from_800_to_2500_nm": 19}, "structure": {"cell": {"a": 6.378}, "sites": [["Mg", "4a", 0, 0, 0], ["Ir", "4c", 0.25, 0.25, 0.25], ["Pd", "4d", 0.75, 0.75, 0.75], ["Sn", "4b", 0.5, 0.5, 0.5]], "relaxed_in": "r²SCAN", "starting_structure": "a calculated one from the Alexandria database"}, "ground_state": {"method": "r²SCAN", "program": "dft", "energy_above_hull_meV_per_atom": 41, "magnetic_order": "none"}, "notes_on_the_results": {"notes": ["The mean ε₁ first rises through zero at 2.51 eV, but with an ε₂ of 8.0 that is too damped to count as a plasmon. The lowest zero that is sharp, or has little loss, is the plasmon at 17.89 eV.", "Up to 8 eV, the mean ε₂ of the transitions between bands has a local peak of 13 at 3.3 eV. It is already over 1 at 0.3 eV, the lowest energy that is looked at, so no onset is given. A clear window, in which it stays under 1 just above the plasmon, is looked for only where the plasmon lies under 5 eV.", "Between 0.5 and 5 eV, a small sphere of it in water absorbs with its most prominent peak at 2.56 eV, where its cross-section for each volume is 28 μm² per μm³ and ε is 0.31 + 7.8i. By 5 eV that cross-section has risen further, to 57. The sphere's plasmon needs ε₁ near −3.5 and a small ε₂."]}, "run_times": {"this_property": ["r²SCAN single point with independent-particle optics (4 atoms, 1,024 k-points, 62 bands, k·p interpolation between the k-points): 25 s on 4 vCPUs (AMD EPYC)."]}}